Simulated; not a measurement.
{"formula": "Tb(OH)2Cl", "space_group": "P2_1/m", "property": "relaxed structure and formation energy", "method": {"name": "r²SCAN+rVV10", "program": "our DFT code", "known_error": "On layered crystals in our tests, it missed measured formation enthalpies by 0.08 eV per atom and volumes by 1.9% on average. Its competing phases and elements may have used any of our builds. Put on one zero, their energies agreed within 0.13 meV per atom in nine of ten, but about one magnetic run in fifty ended in another state."}, "notes": ["The hull is built from a list of measured and predicted phases of these elements, in the same method. Most of those were relaxed by a learned potential and then loosely by DFT, which in a few left the potential's cell as it was.", "The formation energy leaves out zero-point energy, which matters with so much hydrogen.", "A label such as O1 counts that element's sites, in the structure's order.", "Tb is calculated as trivalent, with its 4f electrons held in the core, so their moment and levels are left out. Its PAW file is pslibrary's, regenerated with an added f projector that was set by agreement with VASP.", "Holding 4f in the core leaves false steps in formation energy from one lanthanide to the next. In our tests against measurement, and relative to La₂O₃, the sesquioxides in plain r²SCAN are bound too weakly by 0.4 eV for each Pr, 0.25 for Nd and 0.1 for Sm, and too strongly by up to 0.1 for Tb to Er and 0.2 for Tm. Gd's and Lu's, with 4f in the valence, are 0.15 and 0.2 too weak on that scale. The steps are smaller in alloys. The energy above the hull mostly cancels these steps. A frozen 4f shell overstates the lanthanides' contraction. In our r²SCAN tests against measured cells, insulators' volumes were typically 2% too large with Pr or Nd and 1 to 2% too small with Dy to Tm, against 0.5% too large with Y, La or Lu. Tb's filled 4f level can really lie above the anions' bands, and narrow the gap greatly. Tb₂O₃'s measured optical gap is 3.8 eV (quoted by Gillen et al., arXiv:1208.0503), while in our test HSE06 gave 5.1 with Tb's 4f shell frozen.", "The gap in r²SCAN+rVV10 is usually too narrow, unless a real 4f level lies inside it."], "caution": "Some of these results are doubtful; see the notes after them.", "structure": {"cell": {"a": 6.054, "b": 3.686, "c": 6.642, "beta": 110.88}, "sites": [["Tb", "2e", 0.1982, 0.25, 0.3744], ["O", "2e", 0.0659, 0.25, 0.6636], ["O", "2e", 0.6017, 0.25, 0.4153], ["H", "2e", 0.1851, 0.25, 0.8067], ["H", "2e", 0.6178, 0.25, 0.2756], ["Cl", "2e", 0.7416, 0.25, 0.9369]], "relaxed_in": "r²SCAN+rVV10", "before_relaxation": {"source": "a measured one from the Crystallography Open Database", "space_group": "P2_1/m", "cell": {"a": 6.152, "b": 3.709, "c": 6.659, "beta": 110.28}, "sites": [["Tb", "2e", 0.2016, 0.25, 0.3767], ["O", "2e", 0.0619, 0.25, 0.6646], ["O", "2e", 0.6009, 0.25, 0.4135], ["H", "2e", 0.187, 0.25, 0.8042], ["H", "2e", 0.6189, 0.25, 0.273], ["Cl", "2e", 0.7416, 0.25, 0.9347]]}}, "values": {"formation_energy_eV_per_atom": -2.38, "energy_above_hull_meV_per_atom": 0, "band_gap_eV": 5.41, "gap_is_direct": true, "least_direct_gap_eV": 5.41, "density_g_per_cm3": 5.48, "volume_Å3_per_atom": 11.54, "magnetic_order_without_4f_moments": "none", "dimensions_of_bonding": 3, "is_polar": false, "nearest_neighbours_Å": {"O–H": 0.97, "Tb–O": 2.33, "H–Cl": 2.44}, "neighbours": {"Tb": "6 O at 2.33 to 2.39 Å and 3 Cl (2 at 2.89 and 1 at 3.22 Å)", "O1": "1 H at 0.97 Å and 3 Tb (1 at 2.33 and 2 at 2.39 Å)", "O2": "1 H at 0.97 Å and 3 Tb (1 at 2.36 and 2 at 2.37 Å)", "H1": "1 O at 0.97 Å, facing 2 Cl at 2.44 Å (O–H···Cl 125°)", "H2": "1 O at 0.97 Å, facing 1 Cl at 2.61 Å (O–H···Cl 170°)", "Cl": "2 H at 2.44 Å (bonded to other atoms) and 3 Tb (2 at 2.89 and 1 at 3.22 Å)"}, "shortest_distances_of_other_pairs_Å": {"Tb–Tb": 3.69}, "lowest_mixture_of_other_formulas": [{"formula": "TbCl3·6H2O", "space_group": "P2/c", "share_of_atoms": 0.407, "formation_energy_eV_per_atom": -1.423, "structure_is_by_analogy": true}, {"formula": "TbOCl", "space_group": "P4/nmm", "share_of_atoms": 0.333, "formation_energy_eV_per_atom": -3.549, "structure_is_by_analogy": true}, {"formula": "Tb(OH)3", "space_group": "P6_3/m", "share_of_atoms": 0.259, "formation_energy_eV_per_atom": -2.169, "structure_is_from": "the Materials Project"}], "energy_above_that_mixture_meV_per_atom": -54}, "measured": ["Measured at 140 K: a = 6.152 Å, b = 3.709 Å, c = 6.659 Å and β = 110.28° (Zehnder et al., Inorganic Chemistry, 2010; COD 4315693). The relaxed volume is 2.8% smaller. In the measured cell, the relaxed fractional coordinates put every atom within 0.03 Å of its measured place.", "Measured: volume 11.88 Å³/atom (140 K, diffraction)."], "notes_on_the_results": {"notes": ["DFT reaches this structure both by itself and after a learned potential has taken the relaxation's first steps. No distortion of lower symmetry was looked for, except any that an order of spins or orbitals brings, so the crystal may be unstable against one.", "Through its 6 O and 3 Cl, Tb shares faces with 2 Tb, and edges with 6 Tb.", "The formation energy is relative to hcp Tb (taken without spin, though weak 5d moments would lower that metal by about 20 meV per atom in r²SCAN with 4f frozen), O₂ molecules, H₂ molecules and Cl₂ molecules.", "Another structure of this formula, one built by analogy with a form of SmO₂H₂Cl, in space group Pnma, lies 1 meV per atom above the crystal, which counts as a tie, and has nearly the same volume.", "The relaxed crystal is itself among the listed phases, one from the Materials Project, and the Materials Project or the COD lists a sample in its space group.", "No moments survive from a start with parallel spins.", "The band gap is direct, at Γ."]}, "run_times": {"relaxation_and_ground_state": ["Our DFT code, r²SCAN+rVV10 single point, 2 runs (12 atoms, spin-polarised): 9 s (60 k-points) and 11 s (72 k-points) on 4 vCPUs (AMD EPYC).", "Our DFT code, r²SCAN+rVV10 single point (12 atoms, 270 k-points): 9 s on 16 vCPUs (AMD EPYC).", "Our DFT code, r²SCAN+rVV10 relaxation, 2 runs (12 atoms): 6 s (60 k-points, 2 steps) and 11 s (72 k-points, 10 steps) on 16 vCPUs (AMD EPYC).", "Our DFT code, r²SCAN+rVV10 relaxation (12 atoms, 48 k-points, 5 steps): 12 s on 4 vCPUs (AMD EPYC).", "Our DFT code, r²SCAN+rVV10 single point with band energies (12 atoms, 60 k-points, bands at 137 k-points): 6 s on 16 vCPUs (AMD EPYC).", "Our DFT code, r²SCAN+rVV10 single point with band energies (12 atoms, 60 k-points, bands at 5 k-points): 9 s on 4 vCPUs (AMD EPYC).", "Together these used 11 vCPU-minutes."]}}